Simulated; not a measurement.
{"formula": "SrVSbO6", "space_group": "P-31c", "property": "Bader charges", "method": {"name": "r²SCAN, with Bader's analysis of the density", "program": "our DFT code", "known_error": "In our tests on over 100 crystals, our DFT code's and VASP's mean charges of an element differed by 0.01 e in the median, and by about 0.3 e at most, in perchlorates, where our DFT code's match a calculation with all the electrons."}, "notes": ["A Bader charge is not an oxidation state: in a salt it's usually smaller, and in an alloy it also counts how the atoms share the space.", "Our own script averages the atoms' charges, and gives any maximum of the density on a bond between two like atoms of a non-metal or metalloid to those atoms.", "The values leave out spin–orbit coupling.", "The remaining notes are on the crystal's structure and ground state.", "In our tests on thirteen oxides of pentavalent V, the gap in r²SCAN was from 13% narrower than the measured one to 30% wider, and more often wider."], "structure": {"cell": {"a": 5.16, "c": 10.686}, "sites": [["Sr", "2b", 0, 0, 0], ["V", "2c", "1/3", "2/3", 0.25], ["Sb", "2d", "2/3", "1/3", 0.25], ["O", "12i", 0.0142, 0.393, 0.149]], "relaxed_in": "r²SCAN", "starting_structure": "a calculated one from the Alexandria database"}, "values": {"mean_charges_e": {"Sr": 1.72, "V": 2.39, "Sb": 3.06, "O": -1.19}, "mean_basin_volumes_Å3": {"Sr": 17.7, "V": 6.2, "Sb": 9.0, "O": 15.0}}, "ground_state": {"method": "r²SCAN", "program": "our DFT code", "energy_above_hull_meV_per_atom": 82, "magnetic_order": "none"}, "run_times": {"this_property": ["Our DFT code, r²SCAN single point with Bader charges (18 atoms, 196 k-points): 19 s on 4 vCPUs (AMD EPYC)."]}}